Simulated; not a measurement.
{"formula": "Sc2MgRh3", "space_group": "P4/mmm", "property": "relaxed structure and formation energy", "method": {"name": "r²SCAN", "program": "dft", "known_error": "On alloys and other crystals with few anions or none in our tests, it missed measured formation enthalpies by 0.05 eV per atom and volumes by 1.5% on average. Its competing phases and elements may have used any of our builds. Put on one zero, their energies agreed within 0.13 meV per atom in nine of ten, but about one magnetic run in fifty ended in another state."}, "notes": ["A learned potential took the relaxation's first steps, and DFT finished it. No distortion of lower symmetry was looked for, except any that an order of spins or orbitals brings, so the crystal may be unstable against one.", "The hull is built from a list of measured and predicted phases of these elements, in the same method. Most of those were relaxed by a learned potential and then loosely by DFT, which in a few left the potential's cell as it was.", "In our tests the cohesive energies of 22 transition metals missed by 0.4 eV per atom on average, and a compound carries its elements' errors in proportion.", "The states at the Fermi level are averaged over about 0.1 eV.", "A label such as Rh1 counts that element's sites, in the structure's order.", "The formation energy is relative to hcp Sc (ferromagnetic in r²SCAN, unlike the real metal; the moments lower that metal by about 40 meV per Sc atom), hcp Mg and fcc Rh."], "values": {"formation_energy_eV_per_atom": -0.926, "energy_above_hull_meV_per_atom": 13, "cohesive_energy_eV_per_atom": 5.27, "band_gap_eV": 0.0, "states_at_fermi_level_per_eV_per_atom": 0.31, "unenhanced_sommerfeld_coefficient_mJ_per_K2_per_mol_of_atoms": 0.72, "density_g_per_cm3": 7.35, "volume_Å3_per_atom": 15.92, "magnetic_order": "none", "dimensions_of_bonding": 3, "is_polar": false, "nearest_neighbours_Å": {"Sc–Rh": 2.72, "Mg–Rh": 2.74}, "neighbours": {"Sc": "8 Rh (4 at 2.72 and 4 at 2.78 Å), 1 Mg at 3.08 Å and 5 Sc (4 at 3.18 and 1 at 3.27 Å)", "Mg": "8 Rh at 2.74 Å, 2 Sc at 3.08 Å and 4 Mg at 3.18 Å", "Rh1": "8 Sc at 2.78 Å and 6 Rh (2 at 3.16 and 4 at 3.18 Å)", "Rh2": "4 Sc at 2.72 Å, 4 Mg at 2.74 Å and 6 Rh (1 at 3.11, 1 at 3.16 and 4 at 3.18 Å)"}, "lowest_mixture_of_other_formulas": [{"formula": "Sc3MgRh4", "space_group": "R-3m", "share_of_atoms": 0.667, "formation_energy_eV_per_atom": -0.976, "structure_is_from": "Alexandria"}, {"formula": "ScMgRh2", "space_group": "Fm-3m", "share_of_atoms": 0.333, "formation_energy_eV_per_atom": -0.838, "structure_is_from": "the Materials Project"}], "energy_above_that_mixture_meV_per_atom": 4}, "structure": {"cell": {"a": 3.182, "c": 9.436}, "sites": [["Sc", "2g", 0, 0, 0.3268], ["Mg", "1a", 0, 0, 0], ["Rh", "1d", 0.5, 0.5, 0.5], ["Rh", "2h", 0.5, 0.5, 0.165]], "relaxed_in": "r²SCAN", "before_relaxation": {"source": "a calculated one from the Open Quantum Materials Database", "space_group": "P4/mmm", "cell": {"a": 3.196, "c": 9.471}, "sites": [["Sc", "2g", 0, 0, 0.3269], ["Mg", "1a", 0, 0, 0], ["Rh", "1d", 0.5, 0.5, 0.5], ["Rh", "2h", 0.5, 0.5, 0.165]]}}, "notes_on_the_results": {"notes": ["The crystal lies 13 meV per atom above another structure of this formula, one built by analogy with a form of Sc₂Rh₃Cd, in space group P-3m1. That structure has a formation energy of −0.940 eV per atom and 15.9 Å³ per atom, and is listed with 6 atoms in its primitive cell. On its own mesh of k-points, that structure's gap is zero in r²SCAN.", "The relaxed crystal is itself among the listed phases, one from OQMD.", "No lower state came from starting with parallel spins."]}, "run_times": {"relaxation_and_ground_state": ["The learned potential PET-MAD, first guess at the structure, which DFT may not use (6 atoms): 13 s on 4 vCPUs (AMD EPYC).", "r²SCAN single point, 5 runs (6 atoms): from 6 s (324 k-points, light settings) to 11 s (324 k-points, spin-polarised, light settings) on 4 vCPUs (AMD EPYC), summing to 45 s.", "r²SCAN relaxation (6 atoms, 392 k-points, 5 steps): 12 s on 4 vCPUs (AMD EPYC).", "r²SCAN single point with band energies (6 atoms, 432 k-points, bands at 234 k-points): 18 s on 4 vCPUs (AMD EPYC).", "Together these used 5.9 vCPU-minutes."]}}